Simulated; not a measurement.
{"formula": "BaCl2·2H2O", "space_group": "P2_1/c", "property": "band gap under pressure", "method": {"name": "r²SCAN, from cells of slightly less and more volume with the shape and atoms relaxed, at 0 K", "program": "dft", "known_error": "In our tests of r²SCAN on nine mostly stiff crystals without moments, the gap's dE/d ln V was on average 1.0 eV from the measured one and its dE/dP 7 meV per GPa, though a soft crystal's error per GPa can be many times that."}, "notes": ["The remaining notes are on the crystal's structure and ground state.", "The gap in r²SCAN is typically 20 to 30% too narrow, by our tests."], "structure": {"cell": {"a": 6.718, "b": 10.926, "c": 9.68, "beta": 132.79}, "sites": [["Ba", "4e", 0.104, 0.2144, 0.1472], ["O", "4e", 0.3059, 0.1486, 0.5103], ["O", "4e", 0.4409, 0.6411, 0.5616], ["H", "4e", 0.2394, 0.0656, 0.4923], ["H", "4e", 0.4366, 0.6252, 0.4599], ["H", "4e", 0.4823, 0.562, 0.6237], ["H", "4e", 0.5034, 0.1378, 0.6024], ["Cl", "4e", 0.0743, 0.5812, 0.7099], ["Cl", "4e", 0.3392, 0.6036, 0.2001]], "relaxed_in": "r²SCAN", "starting_structure": "a measured one from the Crystallography Open Database"}, "values": {"gap_slope_with_pressure_meV_per_GPa": 131, "gap_slope_with_log_volume_eV": -4.11, "least_direct_gap_slope_with_log_volume_eV": -4.11, "hydrostatic_bulk_modulus_GPa": 31.3}, "ground_state": {"method": "r²SCAN", "program": "dft", "energy_above_hull_meV_per_atom": 0, "band_gap_eV": 6.1, "magnetic_order": "none"}, "notes_on_the_results": {"notes": ["With 2% less and more volume (steps of 0.02 in ln V), and the shape and atoms relaxed, the pressure changes by +0.66 and −0.59 GPa, which is a bulk modulus of 31.3 GPa. Each 1% of volume changes a by 0.51%, b by 0.33% and c by 0.38%, and the angles too.", "The r²SCAN gap changes by +83 meV when squeezed and by −82 meV when stretched, so dE/d ln V is −4.11 eV and dE/dP is 131.5 meV per GPa.", "The gap stays direct, so the least direct gap has nearly the same slope."]}, "run_times": {"this_property": ["r²SCAN relaxation in a fixed cell, 7 runs (36 atoms, 72 k-points): from 20 s (2 steps) to 46 s (5 steps) on 16 vCPUs (AMD EPYC), summing to 3.6 min.", "r²SCAN single point with band energies, 3 runs (36 atoms, 24 k-points, bands at 39 k-points): 12 to 24 s each on 16 vCPUs (AMD EPYC), summing to 51 s.", "Together these used 72 vCPU-minutes."]}}